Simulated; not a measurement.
{"formula": "Li2C6H4O8S2·2H2O", "space_group": "P-1", "property": "point defect", "of": {"defect": "O vacancy", "site": ["O", "2i", 0.1892, 0.8893, 0.2162]}, "method": {"name": "r²SCAN+rVV10 supercell at one k-point, searched from several starting structures in PBEsol, corrected for its size, and set against HSE06's band edges", "program": "VASP 6.6.1, with our DFT code for the band edges and the permittivity, and pydefect 0.10.1 for the correction", "known_error": "Seven anion vacancies' levels were 0.6 eV from measured ones on average; formation energies were 0.5 eV off for Schottky and Frenkel pairs, nearly all in halides, and a like calculation of neutral oxygen vacancies was 0.8 eV off."}, "notes": ["The remaining notes are on the crystal's structure and ground state.", "The gap in r²SCAN+rVV10 is typically 20 to 30% too narrow, by our tests."], "caution": "Some of these results are doubtful; see the notes after them.", "structure": {"cell": {"a": 4.686, "b": 7.057, "c": 8.341, "alpha": 92.62, "beta": 95.51, "gamma": 101.29}, "sites": [["Li", "2i", 0.1804, 0.3529, 0.4726], ["H", "2i", 0.0032, 0.0753, 0.2818], ["H", "2i", 0.2344, 0.9757, 0.6078], ["H", "2i", 0.3348, 0.8078, 0.9541], ["H", "2i", 0.3718, 0.7324, 0.6853], ["C", "2i", 0.4065, 0.6729, 0.9729], ["C", "2i", 0.4048, 0.5984, 0.1241], ["C", "2i", 0.5022, 0.5744, 0.8471], ["O", "2i", 0.11, 0.8623, 0.6471], ["O", "2i", 0.0796, 0.5903, 0.3586], ["O", "2i", 0.1892, 0.8893, 0.2162], ["O", "2i", 0.4387, 0.2068, 0.5987], ["O", "2i", 0.5074, 0.641, 0.6972], ["S", "2i", 0.298, 0.7291, 0.2853]], "relaxed_in": "r²SCAN+rVV10", "starting_structure": "a measured one from the Crystallography Open Database"}, "values": {"stable_charges": null, "transition_levels": null, "formation_energy_with_fermi_level_at_valence_band_top_eV": null, "formation_energy_with_fermi_level_in_mid_gap_eV": null}, "ground_state": {"method": "r²SCAN+rVV10", "program": "our DFT code", "energy_above_hull_meV_per_atom": 126, "magnetic_order": "none"}, "notes_on_the_results": {"notes": ["Charges from +2 to −2 were calculated, in a supercell of 112 atoms whose images lie 10.6 Å apart. There, at one mean-value k-point, away from Γ, VASP relaxed 17 defect structures with PBEsol, and then, with r²SCAN+rVV10, the best at each charge that the defect held. A relaxation stops, often at its first step in the second functional, once it is predicted to gain under 4 meV more in the first or 8 meV in the second, and that gain is counted. One that runs out of steps may have up to 50 meV left. The size correction (after Kumagai and Oba) uses a static permittivity of 4.0 to 4.9 by axis. Of three sites it is on the one that is lowest at a charge of 0, by 0.33 and 1.09 eV in PBEsol. Its other charges were started only there, and on another site its levels may differ. Of the five sites that O has, only three were calculated.", "The band edges are HSE06's, by our DFT code, 4.2 eV apart. Aligned by the mean electrostatic potential, HSE06's valence-band top lies 0.47 eV below r²SCAN+rVV10's, and its conduction-band bottom 0.36 eV above r²SCAN+rVV10's, whose gap is 3.36 eV with the supercell's settings. Unless it is said below, a deep level stays put while those edges move, so its depth changes by that edge's shift.", "The defect's levels aren't settled, since at a charge of +1 a run didn't finish or didn't settle.", "The study goes on without counting those runs of the defect, so none of the numbers below is settled. That leaves no calculated state at a charge of +1, though one there may be stable. It may lie far lower, so any formation energy below may be far too high, and any charge beyond those that were calculated is a guess. The states that are counted give no level in the gap.", "At a charge of 0, its nearest S (at first 1.45 Å away) moves about 0.1 Å inwards.", "Formation energy, not settled: 0.77 eV with the Fermi level in mid-gap (0.77 eV at the valence-band top and 0.77 eV at the conduction-band bottom), with a chemical potential, counted from the element at 0 K, of −2.08 eV for O, in equilibrium with elemental C, solid CO₂ from the Materials Project and solid H₂O from the Materials Project. By these energies the crystal can't form from H₂ and O₂ at 1000 K and 1 bar (−0.71 eV for H and −1.10 eV for O), so, of the growths that its competing phases allow, the one that needs the least of those gases is taken, whether or not it is the best. These energies put the crystal 126 meV per atom above its competing phases of other formulas, so it is taken as level with them, which narrows the chemical potentials' range or fixes them.", "At a charge of +1 at least one starting structure didn't settle, or rearranged the whole cell, and is left out."]}, "run_times": {"this_property": ["Our DFT code, r²SCAN single point, 2 runs (28 atoms): 6 s (40 k-points) and 15 s (160 k-points) on 16 vCPUs (AMD EPYC).", "Our DFT code, r²SCAN single point with band energies, 2 runs (28 atoms, 40 k-points): 10 s (bands at 23 k-points) and 15 s (bands at 141 k-points) on 16 vCPUs (AMD EPYC).", "Our DFT code, HSE06 single point with band energies (28 atoms, 24 k-points, bands at 2 k-points): 47 s on 16 vCPUs (AMD EPYC).", "Our DFT code, r²SCAN single point with band energies (28 atoms, 72 k-points, bands at 4 k-points): 14 s on 16 vCPUs (Intel Xeon).", "Our DFT code, r²SCAN DFPT Γ-point phonons, permittivity and Born charges with their ground state (28 atoms, 40 k-points, further k-points of its own for the field's response): 99 s on 16 vCPUs (Intel Xeon).", "pydefect, finite-size charge corrections, 12 runs: 2 to 3 s each on 4 vCPUs (AMD EPYC), summing to 27 s.", "Its runs, timed or not, include those on the perfect crystal, and any on an element, but not those behind its hull of competing phases."]}}